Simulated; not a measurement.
{"formula": "Y9Al3O2", "space_group": "P-3m1", "property": "surface energy and work function", "of": {"face": "(0 0 0 1)", "termination": "Y3Al, with O at 1.44 Å beneath it as cut"}, "method": {"name": "r²SCAN on a slab", "program": "dft", "known_error": "In our r²SCAN tests on four faces of Fe and Ni, work functions were 0.25 to 1.0 eV too low, and Fe's mean surface energy matched measurement; other magnets' are untested."}, "notes": ["The slab was started in the crystal's magnetic order, and no other was tried at the face.", "The surface stress is rough: in our test on one face of a metal, it went from 0.8 to 1.9 N/m with the mesh and the thickness.", "The cut breaks 15.3 Y–Al (3.37 Å) and 15.3 Y–Y (3.39 Å) bonds per nm², for the two new faces together.", "The slab is bare and stoichiometric. A learned potential (PET-OMat) chose its cut and starting positions, from which r²SCAN relaxed it. A reconstruction may have been missed, and no other thickness was tried."], "caution": "The crystal's structure or ground state is in some doubt; see the notes after the results.", "structure": {"cell": {"a": 6.738, "c": 8.26}, "sites": [["Y", "3e", 0.5, 0, 0], ["Y", "6i", 0.1675, 0.8325, 0.3325], ["Al", "1a", 0, 0, 0], ["Al", "2d", "1/3", "2/3", 0.6669], ["O", "2d", "1/3", "2/3", 0.1587]], "relaxed_in": "r²SCAN", "starting_structure": "a guess, made by putting other elements into a known structure and scaling its cell", "slab": {"atoms": 28, "thickness_A": 16.5, "surface_cell": {"a": 6.74, "b": 6.74, "gamma": 120.0}}}, "values": {"surface_energy_J_per_m2": 1.07, "work_function_eV": 3.53, "tensile_surface_stress_averaged_over_directions_N_per_m": 1.2, "outer_atoms_move_out_from_slab_middle_A": {"Y": 0.06, "Al": -0.19}}, "ground_state": {"method": "r²SCAN", "program": "dft", "energy_above_hull_meV_per_atom": 49, "magnetic_order": "ferromagnetic", "kind_of_order_is_decided_in_this_method": false}, "notes_on_the_results": {"notes": ["The remaining notes are on the crystal's structure and ground state.", "The magnetic order is undecided, since a rougher run with opposed spins, which are slight within the atomic spheres, ended near or below parallel spins and wasn't followed up. DFT often gives a metal weak moments that the real one lacks, so this one's may not be real."]}, "run_times": {"this_property": ["The learned potential PET-OMat, first guess at the structure, which DFT may not use (14 atoms): 10 s on 4 vCPUs (AMD EPYC).", "The learned potential PET-OMat, screening and relaxations of candidate slabs, 3 runs (at most 96 atoms): from 28 s (1 face) to 2.5 min (13 faces) on 16 vCPUs (Intel Xeon), summing to 3.7 min.", "r²SCAN relaxation in a fixed cell, 4 runs (spin-polarised, cell with vacuum): from 42 s (28 atoms, 36 k-points, 4 steps) to 6.1 min (56 atoms, 18 k-points, 9 steps) on 16 vCPUs (AMD EPYC), summing to 16 min.", "r²SCAN single point, 8 runs (spin-polarised): from 25 s (14 atoms, 648 k-points) to 9.5 min (42 atoms, 81 k-points, cell with vacuum) on 16 vCPUs (AMD EPYC), summing to 28 min.", "Together these used 12 vCPU-hours.", "These runs were for 4 cuts of its faces together."]}}